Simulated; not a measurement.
{"formula": "CuHf4S8", "space_group": "F-43m", "property": "relaxed structure and formation energy", "method": {"name": "r²SCAN", "program": "dft", "known_error": "On compounds other than oxides and halides in our tests, it missed measured formation enthalpies by 0.06 eV per atom and volumes by 1.6% on average. Its competing phases and elements may have used any of our builds. Put on one zero, their energies agreed within 0.13 meV per atom in nine of ten, but about one magnetic run in fifty ended in another state."}, "notes": ["A learned potential took the relaxation's first steps, and DFT finished it. No distortion of lower symmetry was looked for, except any that an order of spins or orbitals brings, so the crystal may be unstable against one.", "The values with spin–orbit coupling rest on a further run, with no atom moved. All the others leave it out.", "The hull is built from a list of measured and predicted phases of these elements, in the same method. Most of those were relaxed by a learned potential and then loosely by DFT, which in a few left the potential's cell as it was.", "In our tests the cohesive energies of 22 transition metals missed by 0.4 eV per atom on average, and a compound carries its elements' errors in proportion.", "The states at the Fermi level are averaged over about 0.1 eV.", "A label such as S1 counts that element's sites, in the structure's order.", "The formation energy is relative to fcc Cu, hcp Hf and orthorhombic S₈.", "Our list of phases has no other structure of this formula, so none was compared."], "structure": {"cell": {"a": 10.325}, "sites": [["Cu", "4a", 0, 0, 0], ["Hf", "16e", 0.3775, 0.3775, 0.3775], ["S", "16e", 0.128, 0.128, 0.128], ["S", "16e", 0.6224, 0.6224, 0.6224]], "relaxed_in": "r²SCAN", "before_relaxation": {"source": "a calculated one, made by putting other elements into a structure from the Materials Project or the Crystallography Open Database and relaxing it with the learned potential PET-OMat", "space_group": "F-43m", "cell": {"a": 10.353}, "sites": [["Cu", "4a", 0, 0, 0], ["Hf", "16e", 0.3778, 0.3778, 0.3778], ["S", "16e", 0.1283, 0.1283, 0.1283], ["S", "16e", 0.6225, 0.6225, 0.6225]]}}, "values": {"formation_energy_eV_per_atom": -1.651, "energy_above_hull_meV_per_atom": 14, "cohesive_energy_eV_per_atom": 5.73, "band_gap_eV": 0.0, "states_at_fermi_level_per_eV_per_atom": 0.25, "unenhanced_sommerfeld_coefficient_mJ_per_K2_per_mol_of_atoms": 0.59, "density_g_per_cm3": 6.24, "volume_Å3_per_atom": 21.17, "magnetic_order": "none", "formation_energy_with_spin_orbit_eV_per_atom": -1.648, "band_gap_with_spin_orbit_eV": 0.0, "states_at_fermi_level_with_spin_orbit_per_eV_per_atom": 0.25, "dimensions_of_bonding": 3, "is_polar": false, "nearest_neighbours_Å": {"Cu–S": 2.29, "Hf–S": 2.53}, "neighbours": {"Cu": "4 S at 2.29 Å [CuS₄ tetrahedron]", "Hf": "6 S (3 at 2.53 and 3 at 2.58 Å) [HfS₆ octahedron]", "S1": "1 Cu at 2.29 Å and 3 Hf at 2.58 Å", "S2": "3 Hf at 2.53 Å"}, "shortest_distances_of_other_pairs_Å": {"Hf–Hf": 3.58}, "lowest_mixture_of_other_formulas": [{"formula": "HfS2", "space_group": "P-3m1", "share_of_atoms": 0.923, "formation_energy_eV_per_atom": -1.804, "structure_is_from": "the Materials Project"}, {"formula": "Cu", "share_of_atoms": 0.077}], "energy_above_that_mixture_meV_per_atom": 14}, "notes_on_the_results": {"notes": ["Through its 4 S, Cu shares corners with 12 Hf. Through its 6 S, Hf shares edges with 6 Hf, and corners with 3 Cu.", "The relaxed crystal is itself among the listed phases, one built by analogy with a form of CuZr₄S₈.", "No lower state came from starting with parallel spins.", "Its Fermi level lies about 0.7 eV above a gap of about 0.6 eV, with 1 electron between them for every 13 atoms."]}, "run_times": {"relaxation_and_ground_state": ["The learned potential PET-MAD, first guess at the structure, which DFT may not use (13 atoms): 13 s on 4 vCPUs (AMD EPYC).", "r²SCAN single point, 5 runs (13 atoms): from 9 s (5×5×5 k-mesh, light settings) to 20 s (5×5×5 k-mesh, spin-polarised, light settings) on 4 vCPUs (AMD EPYC), summing to 82 s.", "r²SCAN relaxation (13 atoms, 5×5×5 k-mesh, 5 steps): 19 s on 4 vCPUs (AMD EPYC).", "r²SCAN single point with band energies (13 atoms, 6×6×6 k-mesh, bands at 47 k-points): 28 s on 4 vCPUs (AMD EPYC).", "r²SCAN single point with density of states (13 atoms, 4×4×4 k-mesh, 8×8×8 k-mesh for the density of states): 22 s on 4 vCPUs (AMD EPYC).", "r²SCAN+SOC single point with density of states (13 atoms, 4×4×4 k-mesh, 8×8×8 k-mesh for the density of states): 22 s on 16 vCPUs (AMD EPYC).", "Together these used 17 vCPU-minutes."]}}